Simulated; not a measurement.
{"formula": "As2SeS2", "space_group": "R-3m", "property": "Seebeck coefficient against doping and temperature", "of": {"carriers": "holes"}, "method": {"name": "Boltzmann equation at a constant relaxation time, on r²SCAN's bands with spin–orbit coupling and without rVV10", "program": "The DFT code and BoltzTraP2 26.3.1", "known_error": "In our tests on 18 doped crystals with gaps under 1 eV in r²SCAN, it missed 76 measured coefficients by 24 μV/K in the median, and nine in ten by under 100. Our checks add no k-points between the lines that a note describes, so a value can occasionally be off by several times what they show, above all where many bands cross near an edge, as in a supercell."}, "notes": ["Each mass is that of one parabolic band with as many holes and the same conductivity or Seebeck coefficient. Those are of the holes alone, and count the undoped crystal's own among them.", "The values without an axis are for grains of all orientations side by side.", "While one sign of carrier conducts, the coefficient depends on how the relaxation time changes with energy, and not on its length. The second set of values has scattering in proportion to the density of states, which in doped crystals missed measurements by more, nearly always falling short, and sometimes had the wrong sign.", "The highest power factor is sought among the dopings of 10¹⁷ to 10²¹ per cm³ that give the coefficient the carriers' own sign, and leave the Fermi level within 0.5 eV of the gap.", "Doping only moves the Fermi level in the static crystal's bands, which is crude at 10²¹ per cm³. Phonon drag and polarons are left out, and whether the crystal can be so doped or so heated isn't calculated."], "caution": "Some of these results are doubtful; see the notes after them.", "structure": {"cell": {"a": 3.665, "c": 27.463}, "sites": [["As", "6c", 0, 0, 0.3988], ["Se", "3a", 0, 0, 0], ["S", "6c", 0, 0, 0.2194]], "relaxed_in": "r²SCAN+rVV10", "starting_structure": "a calculated one from the Alexandria database"}, "values": {"net_doping_per_cm3": [1e+18, 1e+19, 1e+20, 1e+21], "seebeck_coefficient_microvolt_per_K": {"300 K": [601, 404, 214, 82], "600 K": [698, 504, 309, 135], "900 K": [null, 520, 360, 173]}, "seebeck_coefficient_with_scattering_by_density_of_states_microvolt_per_K": {"300 K": [544, 347, 157, 32], "600 K": [615, 440, 247, 92], "900 K": [-277, 375, 306, 134]}, "seebeck_coefficient_by_axis_microvolt_per_K": {"a": {"300 K": [605, 408, 219, 90], "600 K": [706, 514, 319, 146], "900 K": [null, 521, 371, 184]}, "c": {"300 K": [594, 396, 206, 64], "600 K": [681, 483, 288, 107], "900 K": [447, 517, 330, 140]}}, "conductivity_over_relaxation_time_1e18_per_ohm_m_s": {"300 K": [0.05, 0.5, 4.8, 37], "600 K": [0.04, 0.4, 3.9, 34], "900 K": [0.12, 0.36, 3.4, 31]}, "conductivity_over_relaxation_time_by_axis_1e18_per_ohm_m_s": {"a": {"300 K": [0.048, 0.48, 4.7, 39], "600 K": [0.041, 0.41, 4.0, 36], "900 K": [0.14, 0.39, 3.7, 34]}, "c": {"300 K": [0.054, 0.53, 5.1, 35], "600 K": [0.039, 0.39, 3.7, 28], "900 K": [0.067, 0.3, 2.9, 23]}}, "undoped_seebeck_coefficient_microvolt_per_K": {"600 K": null, "900 K": null}, "undoped_seebeck_coefficient_with_scattering_by_density_of_states_microvolt_per_K": {"600 K": -590, "900 K": -373}, "undoped_seebeck_coefficient_by_axis_microvolt_per_K": {"a": {"600 K": -303, "900 K": -188}, "c": {"600 K": 566, "900 K": 303}}, "undoped_conductivity_over_relaxation_time_1e18_per_ohm_m_s": {"600 K": 0.0042, "900 K": 0.12}, "undoped_conductivity_over_relaxation_time_by_axis_1e18_per_ohm_m_s": {"a": {"600 K": 0.0054, "900 K": 0.15}, "c": {"600 K": 0.0019, "900 K": 0.054}}, "undoped_carriers_of_each_sign_per_cm3": {"600 K": 3.9e+16, "900 K": 1.3e+18}, "fermi_level_below_the_valence_band_top_eV": {"300 K": [-0.12, -0.06, 0.01, 0.12], "600 K": [-0.3, -0.18, -0.05, 0.1], "900 K": [-0.45, -0.32, -0.14, 0.07]}, "conductivity_mass_in_electron_masses": {"300 K": [0.56, 0.57, 0.59, 0.76], "600 K": [0.7, 0.7, 0.72, 0.84], "900 K": [0.82, 0.82, 0.83, 0.92]}, "seebeck_mass_in_electron_masses": {"300 K": [2.3, 2.3, 2.3, 2.9], "600 K": [2.5, 2.5, 2.5, 2.6], "900 K": [null, 2.5, 2.5, 2.5]}, "highest_power_factor_over_relaxation_time_1e10_W_per_m_K2_s": {"300 K": 26, "600 K": 63, "900 K": null}, "doping_at_that_power_factor_per_cm3": {"300 K": 4e+20, "600 K": 7e+20, "900 K": null}, "seebeck_coefficient_at_that_power_factor_microvolt_per_K": {"300 K": 117, "600 K": 156, "900 K": null}, "gap_of_these_bands_eV": 0.84}, "ground_state": {"method": "r²SCAN+rVV10", "program": "dft", "energy_above_hull_meV_per_atom": 119, "magnetic_order": "none"}, "notes_on_the_results": {"notes": ["The undoped crystal's own electrons and holes change the coefficient by 10 μV/K or more up to 10¹⁹ per cm³ at 900 K, and the second set's often at heavier doping and lower temperature too. Those values hang on the gap, and on giving electrons and holes the same relaxation time. r²SCAN usually makes a gap too narrow. HSE06 gives these bands a gap of 1.16 eV.", "The bands have a gap of 0.84 eV, against a gap of 0.90 eV without spin–orbit coupling.", "Within 0.3 eV of their top, the valence bands have maxima at a point near k = (0.18, 0, 1.38) (6 valleys). Here k is in the reciprocal axes of the conventional cell. Valleys with a barrier of under 15 meV between them count as one. Where two bands cross, the interpolation can make the crossing look like a valley.", "The sums count the calculated bands' states within 1.2 eV of the band edges, with BoltzTraP2's limit on the Fermi function's argument (fd._FD_XMAX) set to 60. For the second set, our script finds the mean squared velocity at each energy in bins of 0.005 meV, on up to eight randomly shifted k-meshes.", "BoltzTraP2 interpolated the bands from 1,038 k-points that symmetry leaves distinct, and misses further points near the edges by about 1 meV. The crystal's lattice planes lie up to 9.2 Å apart, so each k-point near a band edge was put on a line of 12 across the zone, at right angles to those planes. As a check, the sums were repeated with lines of half as many, and with a Fourier series that is smoother from one line to the next, each time with other random shifts. That changes the given tables of Seebeck coefficients and conductivities by 5% or less, with a coefficient's size taken as at least 86 μV/K and at most 500. Any that it changes by over 5%, or doesn't give, is null, as is an axis's coefficient wherever its conductivity is. So is any mass or power factor that rests on one, or itself changes by over 10%, or whose best doping isn't settled.", "The undoped values hang on the gap, and the coefficient above all on the assumption that electrons and holes have the same relaxation time. At 600 K they hold only for a perfect crystal, since a real one's defects can outnumber so few carriers. At 300 K so few carriers cross the gap that they aren't given.", "The remaining notes are on the crystal's structure and ground state.", "The crystal lies 119 meV per atom above another structure of this formula, one from our own calculations in space group P2_1/c.", "At its size, the gap in r²SCAN+rVV10 is typically 20 to 40% too narrow, by our tests, and can be under half the real one."]}, "run_times": {"this_property": ["r²SCAN single point, 2 runs (5 atoms): 5 s (100 k-points) and 8 s (432 k-points) on 4 vCPUs (AMD EPYC).", "r²SCAN single point with band energies, 4 runs (5 atoms, 338 k-points): from 6 s (bands at 24 k-points) to 12 s (bands at 127 k-points) on 4 vCPUs (AMD EPYC), summing to 34 s.", "r²SCAN+SOC single point with band energies, 3 runs (5 atoms, 242 k-points): from 12 s (bands at 49 k-points) to 19 s (bands at 175 k-points) on 16 vCPUs (Intel Xeon), summing to 49 s.", "r²SCAN+SOC single point with band energies, 3 runs (5 atoms, 242 k-points): from 85 s (bands at 197 k-points) to 2.5 min (bands at 198 k-points) on 4 vCPUs (Intel Xeon), summing to 5.5 min.", "BoltzTraP2, band interpolation and Boltzmann transport, 3 runs (5 atoms, 6 bands): from 20 s (866 irreducible k-points) to 27 s (1,038 irreducible k-points) on 4 vCPUs (AMD EPYC), summing to 69 s.", "BoltzTraP2, band interpolation and search for valleys (5 atoms, 6 bands, 452 irreducible k-points): 5 s on 4 vCPUs (AMD EPYC).", "Together these used 43 vCPU-minutes."]}}